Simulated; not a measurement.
{"formula": "C18H22Cl4N6O4Pt", "space_group": "P-1", "property": "orbital make-up of the electronic states", "method": {"name": "r²SCAN+rVV10, with Löwdin's projections of the states", "program": "our DFT code", "known_error": "In our tests on 61 crystals, our DFT code and VASP agreed within 0.05 eV on a centre and 1 point on a share nine times in ten, but another choice of orbitals often changes a share by 10 to 60% of itself, and typically moves a centre by 0.1 eV, or by 0.3 for an early metal's d and 0.7 for a metal's p."}, "notes": ["Our DFT code projects the states on free atoms' orbitals, made orthogonal by Löwdin's method, and our own script averages over energy, so counts and shares are approximate.", "A shell's centre is the mean energy of the middle 80% of its filled states, over all its element's atoms, and its marks are the means around their 10% and 90% points. Its count includes its share of the bonds, so a formally empty shell has one too.", "Energies are from the valence-band top, and states are counted down to −12 eV. A shell may have gaps between its marks, so its centre is a mean and needn't be a level. Weight in a distant band can pull a mark far out, and the centre too.", "The shares of the highest filled and the lowest empty state are means over any states that are degenerate with them. Those within 0.3 eV can differ, since a flatter band nearby can outweigh that state.", "The rest of the states lies in shells that aren't named, such as most elements' outer s, or in no orbital, as between the atoms. Most metals' empty p shells aren't projected on, so their neighbours' counts and shares take in part of that weight.", "These states are calculated without spin–orbit coupling, which would split Pt 5d.", "The remaining notes are on the crystal's structure and ground state.", "In a crystal of molecules, the gap in r²SCAN+rVV10 was typically 35 to 45% narrower than by G₀W₀ in our tests."], "caution": "Some of these results are doubtful; see the notes after them.", "structure": {"cell": {"a": 6.445, "b": 7.915, "c": 11.905, "alpha": 73.51, "beta": 82.39, "gamma": 76.73}, "sites": [["Pt", "1a", 0, 0, 0], ["C", "2i", 0.1946, 0.7121, 0.6831], ["C", "2i", 0.2037, 0.8467, 0.5786], ["C", "2i", 0.2104, 0.535, 0.6807], ["C", "2i", 0.2265, 0.8059, 0.471], ["C", "2i", 0.2343, 0.4988, 0.5718], ["C", "2i", 0.2409, 0.6305, 0.4663], ["C", "2i", 0.3172, 0.8227, 0.8286], ["C", "2i", 0.3538, 0.4109, 0.1811], ["C", "2i", 0.4576, 0.2117, 0.2236], ["O", "2i", 0.2643, 0.2814, 0.4729], ["O", "2i", 0.2921, 0.1944, 0.6609], ["N", "2i", 0.1709, 0.7573, 0.7922], ["N", "2i", 0.2646, 0.3118, 0.5685], ["N", "2i", 0.2735, 0.9023, 0.9132], ["H", "2i", 0.0289, 0.7559, 0.8411], ["H", "2i", 0.1952, 0.9832, 0.5823], ["H", "2i", 0.1918, 0.4366, 0.2215], ["H", "2i", 0.2072, 0.4275, 0.7607], ["H", "2i", 0.2335, 0.9112, 0.3902], ["H", "2i", 0.2594, 0.5952, 0.3837], ["H", "2i", 0.3449, 0.4525, 0.086], ["H", "2i", 0.3695, 0.1269, 0.1989], ["H", "2i", 0.4033, 0.9338, 0.9357], ["H", "2i", 0.442, 0.497, 0.2041], ["H", "2i", 0.4576, 0.1716, 0.3191], ["Cl", "2i", 0.145, 0.2537, 0.9759], ["Cl", "2i", 0.1734, 0.8672, 0.1728]], "relaxed_in": "r²SCAN+rVV10", "starting_structure": "a measured one from the Crystallography Open Database"}, "values": {"filled_shells": {"Pt 5d": {"electrons_per_atom": 7.9, "centre_eV": -3.58, "lower_mark_eV": -6.0, "upper_mark_eV": -0.5}, "C 2p": {"electrons_per_atom": 2.8, "centre_eV": -4.69, "lower_mark_eV": -9.1, "upper_mark_eV": -1.3}, "O 2p": {"electrons_per_atom": 4.3, "centre_eV": -3.54, "lower_mark_eV": -8.3, "upper_mark_eV": -1.3}, "N 2p": {"electrons_per_atom": 3.2, "centre_eV": -5.79, "lower_mark_eV": -9.7, "upper_mark_eV": -0.7}, "H 1s": {"electrons_per_atom": 0.7, "centre_eV": -5.47, "lower_mark_eV": -10.1, "upper_mark_eV": -2.7}, "Cl 3p": {"electrons_per_atom": 5.4, "centre_eV": -1.82, "lower_mark_eV": -4.5, "upper_mark_eV": -0.6}}, "shares_within_0.3_eV_of_the_valence_band_top_percent": {"N 2p": 51, "Pt 5d": 21, "Cl 3p": 14, "C 2p": 11, "O 2p": 1, "the rest": 2}, "shares_within_0.3_eV_of_the_conduction_band_bottom_percent": {"Cl 3p": 25, "O 2p": 22, "Pt 5d": 17, "C 2p": 17, "N 2p": 14, "the rest": 4}, "shares_of_the_highest_filled_state_percent": {"N 2p": 48, "Pt 5d": 23, "Cl 3p": 16, "C 2p": 12, "the rest": 2}, "shares_of_the_lowest_empty_state_percent": {"O 2p": 30, "C 2p": 25, "N 2p": 17, "Cl 3p": 15, "Pt 5d": 10, "the rest": 4}}, "ground_state": {"method": "r²SCAN+rVV10", "program": "our DFT code", "energy_above_hull_meV_per_atom": 342, "magnetic_order": "none"}, "notes_on_the_results": {"notes": ["What a shell has below the lowest energy that is counted, as in the 2s bands of N, O and F, is left out, so its count can be short. That limit may run through a band here, so the marks and centres of H 1s may depend on it."]}, "run_times": {"this_property": ["Our DFT code, r²SCAN+rVV10 single point with density of states (55 atoms, 48 k-points, 360-point k-mesh for the density of states): 2.3 min on 16 vCPUs (AMD EPYC)."]}}